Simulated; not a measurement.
{"formula": "CaPtSb", "space_group": "Pnma", "property": "relaxed structure and formation energy", "method": {"name": "r²SCAN", "program": "our DFT code", "known_error": "On compounds other than oxides and halides in our tests, it missed measured formation enthalpies by 0.06 eV per atom and volumes by 1.6% on average. Its competing phases and elements may have used one too. Put on one zero, their energies agreed within 0.13 meV per atom in nine of ten, but about one magnetic run in fifty ended in another state."}, "notes": ["A learned potential took the relaxation's first steps, and DFT finished it. No distortion of lower symmetry was looked for, except any that an order of spins or orbitals brings, so the crystal may be unstable against one.", "The values with spin–orbit coupling rest on a further run, with no atom moved. All the others leave it out. In our tests on six compounds, our DFT code and VASP differed by 0.01 eV per atom on average in the coupling's effect on the formation energy.", "The hull is built from a list of measured and predicted phases of these elements, in the same method. Most of those were relaxed by a learned potential and then loosely by DFT, which in a few left the potential's cell as it was.", "In our tests the cohesive energies of 22 transition metals missed by 0.4 eV per atom on average, and a compound carries its elements' errors in proportion.", "The states at the Fermi level are averaged over about 0.1 eV.", "The formation energy is relative to fcc Ca, fcc Pt and rhombohedral Sb."], "values": {"formation_energy_eV_per_atom": -1.086, "energy_above_hull_meV_per_atom": 0, "cohesive_energy_eV_per_atom": 4.52, "band_gap_eV": 0.0, "states_at_fermi_level_per_eV_per_atom": 0.42, "unenhanced_sommerfeld_coefficient_mJ_per_K2_per_mol_of_atoms": 0.98, "density_g_per_cm3": 8.85, "volume_Å3_per_atom": 22.32, "magnetic_order": "none", "formation_energy_with_spin_orbit_eV_per_atom": -1.063, "band_gap_with_spin_orbit_eV": 0.0, "states_at_fermi_level_with_spin_orbit_per_eV_per_atom": 0.42, "dimensions_of_bonding": 3, "is_polar": false, "nearest_neighbours_Å": {"Pt–Sb": 2.69, "Ca–Pt": 3.12}, "neighbours": {"Ca": "6 Pt at 3.12 to 3.40 Å, 6 Sb at 3.18 to 3.37 Å and 4 Ca (2 at 3.77 and 2 at 3.89 Å)", "Pt": "4 Sb (2 at 2.69, 1 at 2.70 and 1 at 2.83 Å) and 6 Ca at 3.12 to 3.40 Å", "Sb": "4 Pt (2 at 2.69, 1 at 2.70 and 1 at 2.83 Å) and 6 Ca at 3.18 to 3.37 Å"}, "shortest_distances_of_other_pairs_Å": {"Sb–Sb": 3.87, "Pt–Pt": 3.93}, "lowest_mixture_of_other_formulas": [{"formula": "Ca3Pt2Sb3", "space_group": "Cmcm", "share_of_atoms": 0.727, "formation_energy_eV_per_atom": -1.064, "structure_is_from": "Alexandria"}, {"formula": "CaPt2", "space_group": "Fd-3m", "share_of_atoms": 0.182, "formation_energy_eV_per_atom": -1.024, "structure_is_from": "the Materials Project"}, {"formula": "PtSb2", "space_group": "Pa-3", "share_of_atoms": 0.091, "formation_energy_eV_per_atom": -0.53, "structure_is_from": "the Materials Project"}], "energy_above_that_mixture_meV_per_atom": -77}, "structure": {"cell": {"a": 7.367, "b": 4.6, "c": 7.903}, "sites": [["Ca", "4c", 0.0075, 0.25, 0.1982], ["Pt", "4c", 0.3037, 0.25, 0.9153], ["Sb", "4c", 0.1872, 0.25, 0.5908]], "relaxed_in": "r²SCAN", "before_relaxation": {"source": "a calculated one from the Materials Project", "space_group": "Pnma", "cell": {"a": 7.39, "b": 4.587, "c": 7.922}, "sites": [["Ca", "4c", 0.008, 0.25, 0.1971], ["Pt", "4c", 0.3044, 0.25, 0.9141], ["Sb", "4c", 0.1863, 0.25, 0.5909]]}}, "notes_on_the_results": {"notes": ["Learned potentials relaxed some other structures of this formula and put them higher, and DFT didn't calculate them, so one may still be lower. The nearest are in space groups P-6m2 and I4_1md, and are estimated to lie about 45 and 60 meV per atom higher.", "The relaxed crystal is itself among the listed phases, one from the Materials Project, and the Materials Project or the COD lists a sample in its space group.", "No lower state came from starting with parallel spins."]}, "run_times": {"relaxation_and_ground_state": ["Our DFT code, r²SCAN single point, 5 runs (12 atoms): from 17 s (45 k-points, spin-polarised) to 31 s (320 k-points) on 4 vCPUs (AMD EPYC), summing to 1.9 min.", "Our DFT code, r²SCAN relaxation (12 atoms, 144 k-points, 5 steps): 11 s on 16 vCPUs (AMD EPYC).", "Our DFT code, r²SCAN single point with band energies (12 atoms, 168 k-points, bands at 174 k-points): 14 s on 16 vCPUs (AMD EPYC).", "Our DFT code, r²SCAN single point with density of states (12 atoms, 64 k-points, 512-point k-mesh for the density of states): 12 s on 16 vCPUs (AMD EPYC).", "Our DFT code, r²SCAN+SOC single point with density of states (12 atoms, 64 k-points, 512-point k-mesh for the density of states): 40 s on 16 vCPUs (AMD EPYC).", "Together these used 28 vCPU-minutes."]}}